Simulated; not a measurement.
{"formula": "Ba6Ge25", "space_group": "P4_132", "property": "relaxed structure and ground state", "method": {"name": "revPBE+D3", "program": "dft", "in_general": "The crystal is relaxed with density functional theory in a plane-wave PAW code, using revPBE+D3, with spin. That is revPBE, a GGA functional, with the D3(BJ) correction for dispersion forces. DFT starts from a learned potential's guess (PET-MAD or PET-OMat) where that lies near the starting structure, and from the starting structure too where the guess goes far. A few collinear magnetic orders are tried wherever a moment survives, and the relaxation keeps the starting symmetry unless such an order lowers it. All this is at 0 K, for perfectly ordered crystals, without zero-point energy, spin–orbit coupling or a Hubbard U."}, "structure": {"cell": {"a": 14.507}, "sites": [["Ba", "4a", 0.375, 0.375, 0.375], ["Ba", "8c", 0.0592, 0.0592, 0.0592], ["Ba", "12d", 0.125, 0.191, 0.441], ["Ge", "8c", 0.2238, 0.2238, 0.2238], ["Ge", "8c", 0.8253, 0.8253, 0.8253], ["Ge", "12d", 0.125, 0.8306, 0.0806], ["Ge", "24e", -0.0001, 0.2991, 0.0426], ["Ge", "24e", 0.011, 0.3772, 0.3152], ["Ge", "24e", 0.0848, 0.5842, 0.6503]], "relaxed_in": "revPBE+D3", "starting_structure": "a measured one from the Crystallography Open Database", "before_relaxation": {"space_group": "P4_132", "cell": {"a": 14.556}, "sites": [["Ba", "4a", 0.375, 0.375, 0.375], ["Ba", "8c", 0.0607, 0.0607, 0.0607], ["Ba", "12d", 0.125, 0.1887, 0.4387], ["Ge", "8c", 0.2182, 0.2182, 0.2182], ["Ge", "8c", 0.8249, 0.8249, 0.8249], ["Ge", "12d", 0.125, 0.8309, 0.0809], ["Ge", "24e", 0.0001, 0.2962, 0.0429], ["Ge", "24e", 0.0101, 0.3767, 0.3147], ["Ge", "24e", 0.0834, 0.5847, 0.6468]]}}, "values": {"volume_Å3_per_atom": 24.62, "density_g_per_cm3": 5.74, "formation_energy_eV_per_atom": -0.333, "band_gap_eV": 0.0, "magnetic_order": "none"}, "measured": ["The calculation began from the structure of COD 8103608 (Carrillo-Cabrera et al., Zeitschrift fuer Kristallographie - New Crystal Structures, 2000)."], "notes_on_the_results": {"notes": ["Relaxed Ba₆Ge₂₅: space group P4_132, 124 atoms in the primitive cell, 24.62 Å³ per atom, 5.74 g/cm³", "Neighbours: Ba1 has 8 Ge (6 at 3.36 and 2 at 3.80 Å) [3 more Ge at 4.22 Å]. Ba2 has 19 Ge at 3.37 to 3.71 Å [1 more Ge at 4.14 Å]. Ba3 has 14 Ge at 3.29 to 3.98 Å [4 more Ge at 4.17 to 4.28 Å]. Ge1 has 3 Ge at 2.57 Å and 4 Ba (3 at 3.49 and 1 at 3.80 Å) [1 more Ba at 4.14 Å]. Ge2 has 4 Ge (1 at 2.50 and 3 at 2.56 Å) and 1 Ba at 3.38 Å [3 more Ba at 3.98 Å]. Ge3 has 4 Ge (2 at 2.49 and 2 at 2.58 Å) and 2 Ba at 3.46 Å. Ge4 and Ge5 have 4 Ge at 2.48 to 2.59 Å and 4 Ba at 3.37 to 3.91 Å [more Ge from 3.84 Å]. Ge6 has 3 Ge (1 at 2.49, 1 at 2.55 and 1 at 2.56 Å) and 3 Ba (1 at 3.29, 1 at 3.36 and 1 at 3.71 Å) [2 more Ba at 4.28 to 4.34 Å].", "Formation energy: −0.333 eV per atom, from bcc Ba (space group Im-3m) and Ge (space group Fd-3m).", "Magnetism: no moments survive from a start with parallel spins.", "Band gap (revPBE+D3): none, so it is a metal. Its Fermi level lies about 0.4 eV above a gap of about 0.6 eV, with 16 electrons between them for every 124 atoms. The density of states at the Fermi level, averaged over about 0.1 eV, is 0.50 per eV per atom."]}, "run_times": {"this_calculation": ["The learned potential PET-MAD, first guess at the structure, which DFT may not use (124 atoms): 21 s on 4 vCPUs (AMD EPYC).", "revPBE+D3 single point, 2 runs (124 atoms): 79 s (4 k-points, spin-polarised) and 3.3 min (32 k-points) on 16 vCPUs.", "revPBE+D3 relaxation (124 atoms, 3×3×3 k-mesh, 5 steps): 5.4 min on 16 vCPUs (Intel Xeon).", "revPBE+D3 single point with band energies (124 atoms, 3×3×3 k-mesh, bands at 26 k-points): 6.5 min on 16 vCPUs (AMD EPYC).", "s-dftd3, D3 dispersion energies at several volumes (124 atoms): 1 s on 4 vCPUs (Intel Xeon).", "Together these used 4.4 vCPU-hours."]}}